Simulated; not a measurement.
{"fragment": "WBr", "formula": "WBr", "covered_by": "Si*, 18 in the cell, or 14.5 a nm²", "face": "tetragonal WSi₂(112)", "about": "Part of a network of reactions for the thermal atomic layer deposition of WSi2 on itself. The slab was cut from the crystal at rev-vdW-DF2's lattice (a = 3.226, c = 7.858 Å), and is 8.4 Å thick, with its lowest 57% of atoms held and Si outermost. In rev-vdW-DF2 it had the lowest surface energy of 19 endings of 9 low-index faces that aren't polar, each in its smallest cell, at chemical potentials midway between those of the film's equilibria with its two neighbouring solids. In rev-vdW-DF2's tests of this slab with Cl, CO and an adatom, a finer k-mesh than the energies' moved an energy of adsorption by up to 0.005 eV (0.3%), a wider cell (where the site was the same) by 0.04 eV (2.4%), and more held layers by 0.09 eV (5.5%), where the percentages are of those energies' mean size. Its outer atoms shift off their symmetric places, in patterns that lie within 0.02 eV a cell of one another. The film is taken to be this form of the crystal, though it may grow in another, or be amorphous.", "method": "Plane-wave PAW DFT in our DFT code. rev-vdW-DF2 made the structures and vibrations, from starts that learned potentials proposed, and r²SCAN+rVV10, optB88-vdW and RPBE are single points on those structures. optB88-vdW is close kin to rev-vdW-DF2, so their agreement shows little. RPBE has no dispersion, so it binds large fragments too weakly, to the slab and to each other. A star marks what is adsorbed. Energies are electronic, with no zero-point energy unless they say so. PET-MAD ran with D3 dispersion. The slab is W24Si60, with its lowest 48 atoms held, in a cell of 1.24 nm² by 25 Å, with a dipole correction. Its k-mesh is 2×2 shifted for structures and 3×3 for energies, which are extrapolated from a Gaussian smearing of 0.2 eV. Each energy had a search for lower electronic states. rev-vdW-DF2's also tested for a magnet, and the other methods have spin only where it found one. In a bond or a structure the slab's atoms are marked (s) and the layer's (l), and z is from the slab's highest atom under the layer alone. Atoms count as bonded within 1.22 times the sum of their covalent radii plus 0.1 Å, and hollows of different stacking aren't told apart. Wavenumbers are with the slab held still, so by the reduced mass the stretch of a bond to one of its atoms is too low, by up to about half where that atom is much the lighter. The layer is held still too, so the stretch of a heavy atom's bond to one of its light atoms can be several times too low. The layer serves as the surface. Its atoms stay near their places in the lowest arrangement found in which all touch the slab, and none of the slab's moves by over about 1.8 Å. Each energy is taken against that layer alone. Whatever the equation names is added to the whole layer. Whether such a layer would form, or last at a process's temperature, isn't tested here.", "the_layer_alone_in_rev-vdW-DF2": {"copies_by_their_bonds": {"Si to 1 Si": 7, "Si to 2 Si and 1 W": 6, "Si to 2 Si": 2, "Si to 1 Si and 1 W": 1, "Si to 3 Si and 1 W": 1, "Si to 3 Si": 1}, "contacts_of_bonding_length_between_copies": {"Si–Si": 27}, "it_rebuilds_the_face": "It moves atoms of the slab by up to about 1.4 Å."}, "known_errors": ["Against 9 binding energies of H, O and small molecules on Ru, Rh and Ir, derived from measurements, the mean absolute error was 0.33 eV (29% of the mean size) in rev-vdW-DF2, 0.49 (43%) in r²SCAN+rVV10, 0.33 (29%) in optB88-vdW and 0.29 (25%) in RPBE. In rev-vdW-DF2, all of them were too strong. RPBE's error is mostly that of NH₃ and two alkanes, which it binds too weakly or not at all. In rev-vdW-DF2, 7 differences between them of over 0.2 eV (0.61 on average) were 25% off, and 100% had the right sign. So rev-vdW-DF2 missed our pass mark (0.2 eV and 25%, with differences under 50% off and 85% right in sign). Trends between faces are barely tested. No measured case had a halogen, a precursor or a large ligand, or was on Mo or a compound.", "In all 26 whole reactions that were checked against tabulated enthalpies (of metal halides, carbonyls and RuO₄), all four methods put the way from the gaseous precursor to the film too far uphill, by a mean 1.6 to 1.9 eV a molecule (47% to 57% of the mean size). Their spread doesn't show this error, and how it's shared among the steps is unknown.", "That check is of clean faces. Among spectators only two values were checked, water's binding among O on Ru and CO's barrier to burning among O on Rh (with 0.44 of a layer, against the measured 0.5), and the mean absolute error was 0.18 eV (20% of the mean size) in rev-vdW-DF2, 0.33 (37%) in r²SCAN+rVV10, 0.18 (21%) in optB88-vdW and 0.27 (30%) in RPBE. These are too few for a pass.", "A lower arrangement may exist. A fragment that is no step's reactant has seldom had such a start.", "Of 161 random states and tops on covered faces, a search twice as long from another seed found one lower by over 0.1 eV for 29 (18%), by 1.12 eV at most, and only a higher one for 25. It found one for 1 of the 2 that had none.", "In 14 random cases with no spin in the narrower cells, VASP's r²SCAN+rVV10 gave the saddles' heights over their two ends within 0.008 eV of this program's on average (1.0% of their mean size), and 0.04 eV at worst."], "search": "The learned potential PET-MAD relaxed 40 starts, and then 16 changes to the lowest. Another learned potential relaxed the lowest again, with more starts. DFT relaxed 3 of the proposed structures.", "reaction": "W(solid) + HBr(g) → WBr* + 0.5 H2(g)", "its_energy_eV": {"clean": {"rev-vdW-DF2": -1.14, "r²SCAN+rVV10": -1.26, "optB88-vdW": -1.21, "RPBE": -1.05}}, "in_rev-vdW-DF2": {"bonded": "W to 5 Si and 1 W", "bonded_on_the_clean_face": "W to 5 Si and 2 W", "bonds_to_the_slab_Å": {"W1–Si(l)": [2.44, 2.46, 2.5], "W1–Si(s)": [2.47, 2.64], "W1–W(s)": [3.33]}, "own_bonds_Å": {"W1–Br2": 2.47}, "bader_charge_e": -0.03, "bader_charges_e": {"W1": 0.44, "Br2": -0.47}, "work_function_eV": {"the_layer_alone": 4.77, "with_it": 4.93}, "wavenumbers_cm-1": "40 63 101 134 171 227", "structure_Å": "W1 0.00 0.00 1.70; Br2 -0.84 0.19 4.01; W(s) 0.10 -1.06 -1.45; Si(s) -1.61 0.66 -0.05; Si(s) 1.79 0.48 -0.19; Si(l) 0.55 -2.26 0.90; Si(l) 2.46 0.09 2.16; Si(l) 0.00 2.42 1.42"}, "notes_on_the_results": {"doubts": ["WBr* moves an atom of the slab or the layer by 1.07 Å, so it doesn't simply lie on the face as that was cut."]}, "run_times": ["a search for a fragment's layers with the learned potential PET-MAD (113 atoms): 3,032 s on 16 vCPUs (AMD EPYC).", "anneals by molecular dynamics, and relaxations with a learned potential, and not DFT (102 atoms): 103 s on one shared H100.", "relaxations with a learned potential, and not DFT, 2 runs (102 to 104 atoms): 2 to 9 s each on one shared H100.", "rev-vdW-DF2 relaxation of a slab in our DFT code, 8 runs (102 to 104 atoms): 54 to 724 s each on 16 vCPUs (AMD EPYC, Intel Xeon).", "rev-vdW-DF2 single point on a slab in our DFT code, with a search for lower electronic states, 3 runs (102 to 104 atoms): 84 to 461 s each on 16 vCPUs (AMD EPYC, Intel Xeon).", "a search for a fragment's poses with the learned potential PET-MAD (104 atoms): 420 s on 16 vCPUs (Intel Xeon).", "r²SCAN+rVV10 single point on a slab in our DFT code, with a search for lower electronic states, 2 runs (102 to 104 atoms): 140 to 220 s each on 16 vCPUs (AMD EPYC).", "optB88-vdW single point on a slab in our DFT code, with a search for lower electronic states, 2 runs (102 to 104 atoms): 39 to 58 s each on 16 vCPUs (AMD EPYC).", "RPBE single point on a slab in our DFT code, with a search for lower electronic states, 2 runs (102 to 104 atoms): 29 to 34 s each on 16 vCPUs (AMD EPYC).", "rev-vdW-DF2 force constants of an adsorbate by finite differences in our DFT code (104 atoms): 154 s on 16 vCPUs (AMD EPYC)."]}